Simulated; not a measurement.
{"formula": "SrV6O11", "space_group": "Cc", "property": "Raman spectrum", "method": {"name": "harmonic modes at Γ, from force constants by displacements in r²SCAN+U", "program": "The DFT code, with our own scripts for the modes and their symmetries", "known_error": "In our tests on 11 magnets with a gap, ten of them with a U, half of 62 measured Raman lines were met within 1.2%, and nine in ten within 3.8%."}, "notes": ["Only a few kinds of bond are examined in naming a mode's motion, so it may also stretch others.", "Scattering by magnons is left out.", "The remaining notes are on the crystal's structure and ground state.", "In our tests on oxides, the gap in r²SCAN with a U missed measured ones by 0.5 eV on average, and was about as often too wide as too narrow.", "r²SCAN+U can choose the wrong magnetic order, or give one to a crystal that really has none.", "With a U, an order of the d orbitals can distort a crystal far more than it really does."], "structure": {"cell": {"a": 5.865, "b": 9.997, "c": 13.029, "beta": 90.26}, "sites": [["Sr", "4a", 0, 0.1691, 0], ["V", "4a", 0.0009, 0.4993, 0.6049], ["V", "4a", 0.0056, 0.0025, 0.7487], ["V", "4a", 0.0057, 0.1631, 0.4974], ["V", "4a", 0.0069, 0.499, 0.893], ["V", "4a", 0.2531, 0.2481, 0.7483], ["V", "4a", 0.2553, 0.2507, 0.2496], ["O", "4a", 0.0029, 0.1624, 0.3396], ["O", "4a", 0.0041, 0.1622, 0.6572], ["O", "4a", 0.006, 0.3272, 0.1674], ["O", "4a", 0.01, 0.3251, 0.8309], ["O", "4a", 0.0104, 0.3491, 0.4991], ["O", "4a", 0.2325, 0.4223, 0.9997], ["O", "4a", 0.2444, 0.0841, 0.8317], ["O", "4a", 0.2449, 0.085, 0.1672], ["O", "4a", 0.2698, 0.0825, 0.4989], ["O", "4a", 0.2746, 0.4138, 0.3309], ["O", "4a", 0.2761, 0.4141, 0.6697]], "relaxed_in": "r²SCAN+U (U = 1 eV on V)", "starting_structure": "a measured one from the Crystallography Open Database"}, "values": {"lines_allowed_by_symmetry": 105, "strongest_line_cm-1": null, "strongest_line_percent_of_area": null, "strongest_line_efficiency_1e-9_per_cm_per_sr": null, "total_efficiency_1e-9_per_cm_per_sr": null, "lines": [{"frequency_cm-1": 84, "symmetry": "A″", "kinetic_energy_and_motion": "Sr 87%"}, {"frequency_cm-1": 88, "symmetry": "A′", "kinetic_energy_and_motion": "V 61%, O 30%"}, {"frequency_cm-1": 91, "symmetry": "A′", "kinetic_energy_and_motion": "V 53%, Sr 39%"}, {"frequency_cm-1": 95, "symmetry": "A′", "kinetic_energy_and_motion": "Sr 83%"}, {"frequency_cm-1": 96, "symmetry": "A″", "kinetic_energy_and_motion": "V 65%, O 34%"}, {"frequency_cm-1": 97, "symmetry": "A′", "kinetic_energy_and_motion": "Sr 75%"}, {"frequency_cm-1": 110, "symmetry": "A″", "kinetic_energy_and_motion": "Sr 80%"}, {"frequency_cm-1": 113, "symmetry": "A″", "kinetic_energy_and_motion": "Sr 92%"}, {"frequency_cm-1": 126, "symmetry": "A′", "kinetic_energy_and_motion": "V 43%, Sr 37%, O 20%"}, {"frequency_cm-1": 138, "symmetry": "A″", "kinetic_energy_and_motion": "V 75%, O 24%"}, {"frequency_cm-1": 149, "symmetry": "A′", "kinetic_energy_and_motion": "V 59%, O 33%"}, {"frequency_cm-1": 158, "symmetry": "A′", "kinetic_energy_and_motion": "O 63%, V 37%"}, {"frequency_cm-1": 164, "symmetry": "A″", "kinetic_energy_and_motion": "V 49%, O 46%"}, {"frequency_cm-1": 170, "symmetry": "A′", "kinetic_energy_and_motion": "V 65%, O 29%"}, {"frequency_cm-1": 174, "symmetry": "A″", "kinetic_energy_and_motion": "O 73%, V 25%"}, {"frequency_cm-1": 178, "symmetry": "A″", "kinetic_energy_and_motion": "V 56%, O 43%"}, {"frequency_cm-1": 182, "symmetry": "A″", "kinetic_energy_and_motion": "V 63%, O 36%"}, {"frequency_cm-1": 185, "symmetry": "A″", "kinetic_energy_and_motion": "V 76%, O 23%"}, {"frequency_cm-1": 187, "symmetry": "A′", "kinetic_energy_and_motion": "V 56%, O 42%"}, {"frequency_cm-1": 191, "symmetry": "A″", "kinetic_energy_and_motion": "V 53%, O 44%"}, {"frequency_cm-1": 197, "symmetry": "A′", "kinetic_energy_and_motion": "V 80%, O 19%"}, {"frequency_cm-1": 203, "symmetry": "A″", "kinetic_energy_and_motion": "V 66%, O 32%"}, {"frequency_cm-1": 206, "symmetry": "A″", "kinetic_energy_and_motion": "O 52%, V 46%"}, {"frequency_cm-1": 207, "symmetry": "A′", "kinetic_energy_and_motion": "V 53%, O 47%"}, {"frequency_cm-1": 211, "symmetry": "A′", "kinetic_energy_and_motion": "V 68%, O 31%"}, {"frequency_cm-1": 213, "symmetry": "A′", "kinetic_energy_and_motion": "V 50%, O 48%"}, {"frequency_cm-1": 221, "symmetry": "A″", "kinetic_energy_and_motion": "V 94%"}, {"frequency_cm-1": 223, "symmetry": "A′", "kinetic_energy_and_motion": "V 58%, O 41%"}, {"frequency_cm-1": 223, "symmetry": "A″", "kinetic_energy_and_motion": "V 89%"}, {"frequency_cm-1": 227, "symmetry": "A″", "kinetic_energy_and_motion": "V 77%, O 23%"}, {"frequency_cm-1": 232, "symmetry": "A′", "kinetic_energy_and_motion": "V 60%, O 39%"}, {"frequency_cm-1": 244, "symmetry": "A″", "kinetic_energy_and_motion": "O 73%, V 26%"}, {"frequency_cm-1": 246, "symmetry": "A′", "kinetic_energy_and_motion": "O 54%, V 46%"}, {"frequency_cm-1": 256, "symmetry": "A′", "kinetic_energy_and_motion": "O 71%, V 29%"}, {"frequency_cm-1": 261, "symmetry": "A″", "kinetic_energy_and_motion": "O 68%, V 31%"}, {"frequency_cm-1": 277, "symmetry": "A″", "kinetic_energy_and_motion": "V 52%, O 48%"}, {"frequency_cm-1": 287, "symmetry": "A′", "kinetic_energy_and_motion": "V 53%, O 47%"}, {"frequency_cm-1": 300, "symmetry": "A″", "kinetic_energy_and_motion": "O 52%, V 48%"}, {"frequency_cm-1": 302, "symmetry": "A′", "kinetic_energy_and_motion": "V 65%, O 33%"}, {"frequency_cm-1": 303, "symmetry": "A″", "kinetic_energy_and_motion": "V 54%, O 45%"}, {"frequency_cm-1": 310, "symmetry": "A′", "kinetic_energy_and_motion": "O 58%, V 42%"}, {"frequency_cm-1": 315, "symmetry": "A″", "kinetic_energy_and_motion": "V 73%, O 27%"}, {"frequency_cm-1": 322, "symmetry": "A″", "kinetic_energy_and_motion": "O 56%, V 43%"}, {"frequency_cm-1": 323, "symmetry": "A′", "kinetic_energy_and_motion": "V 70%, O 30%"}, {"frequency_cm-1": 328, "symmetry": "A′", "kinetic_energy_and_motion": "O 55%, V 45%"}, {"frequency_cm-1": 331, "symmetry": "A″", "kinetic_energy_and_motion": "V 58%, O 41%"}, {"frequency_cm-1": 335, "symmetry": "A′", "kinetic_energy_and_motion": "V 68%, O 32%"}, {"frequency_cm-1": 353, "symmetry": "A″", "kinetic_energy_and_motion": "O 67%, V 32%"}, {"frequency_cm-1": 355, "symmetry": "A′", "kinetic_energy_and_motion": "O 60%, V 40%"}, {"frequency_cm-1": 359, "symmetry": "A′", "kinetic_energy_and_motion": "O 83%, V 17%"}, {"frequency_cm-1": 361, "symmetry": "A″", "kinetic_energy_and_motion": "O 77%, V 23%"}, {"frequency_cm-1": 372, "symmetry": "A″", "kinetic_energy_and_motion": "O 80%, V 20%"}, {"frequency_cm-1": 373, "symmetry": "A′", "kinetic_energy_and_motion": "O 70%, V 30%; stretches V–O"}, {"frequency_cm-1": 379, "symmetry": "A″", "kinetic_energy_and_motion": "O 88%"}, {"frequency_cm-1": 379, "symmetry": "A′", "kinetic_energy_and_motion": "O 81%, V 19%; stretches V–O"}, {"frequency_cm-1": 390, "symmetry": "A′", "kinetic_energy_and_motion": "O 67%, V 33%"}, {"frequency_cm-1": 394, "symmetry": "A″", "kinetic_energy_and_motion": "O 52%, V 48%"}, {"frequency_cm-1": 395, "symmetry": "A′", "kinetic_energy_and_motion": "O 75%, V 25%"}, {"frequency_cm-1": 405, "symmetry": "A′", "kinetic_energy_and_motion": "V 51%, O 49%"}, {"frequency_cm-1": 416, "symmetry": "A′", "kinetic_energy_and_motion": "O 76%, V 24%"}, {"frequency_cm-1": 417, "symmetry": "A″", "kinetic_energy_and_motion": "O 55%, V 45%"}, {"frequency_cm-1": 423, "symmetry": "A″", "kinetic_energy_and_motion": "O 87%; stretches V–O"}, {"frequency_cm-1": 423, "symmetry": "A′", "kinetic_energy_and_motion": "O 85%, V 15%; stretches V–O"}, {"frequency_cm-1": 425, "symmetry": "A″", "kinetic_energy_and_motion": "O 86%"}, {"frequency_cm-1": 427, "symmetry": "A″", "kinetic_energy_and_motion": "O 94%"}, {"frequency_cm-1": 438, "symmetry": "A″", "kinetic_energy_and_motion": "O 92%"}, {"frequency_cm-1": 438, "symmetry": "A′", "kinetic_energy_and_motion": "O 70%, V 30%; stretches V–O"}, {"frequency_cm-1": 442, "symmetry": "A′", "kinetic_energy_and_motion": "O 91%"}, {"frequency_cm-1": 447, "symmetry": "A′", "kinetic_energy_and_motion": "O 95%"}, {"frequency_cm-1": 448, "symmetry": "A″", "kinetic_energy_and_motion": "O 54%, V 46%"}, {"frequency_cm-1": 452, "symmetry": "A′", "kinetic_energy_and_motion": "O 83%, V 17%; stretches V–O"}, {"frequency_cm-1": 456, "symmetry": "A″", "kinetic_energy_and_motion": "O 83%, V 17%; stretches V–O"}, {"frequency_cm-1": 462, "symmetry": "A″", "kinetic_energy_and_motion": "O 79%, V 21%; stretches V–O"}, {"frequency_cm-1": 462, "symmetry": "A′", "kinetic_energy_and_motion": "O 84%, V 16%; stretches V–O"}, {"frequency_cm-1": 476, "symmetry": "A″", "kinetic_energy_and_motion": "O 87%; stretches V–O"}, {"frequency_cm-1": 479, "symmetry": "A′", "kinetic_energy_and_motion": "O 90%; stretches V–O"}, {"frequency_cm-1": 486, "symmetry": "A″", "kinetic_energy_and_motion": "O 88%; stretches V–O"}, {"frequency_cm-1": 488, "symmetry": "A″", "kinetic_energy_and_motion": "O 89%; stretches V–O"}, {"frequency_cm-1": 493, "symmetry": "A′", "kinetic_energy_and_motion": "O 94%; stretches V–O"}, {"frequency_cm-1": 496, "symmetry": "A″", "kinetic_energy_and_motion": "O 89%; stretches V–O"}, {"frequency_cm-1": 497, "symmetry": "A′", "kinetic_energy_and_motion": "O 88%; stretches V–O"}, {"frequency_cm-1": 500, "symmetry": "A″", "kinetic_energy_and_motion": "O 91%; stretches V–O"}, {"frequency_cm-1": 501, "symmetry": "A′", "kinetic_energy_and_motion": "O 95%; stretches V–O"}, {"frequency_cm-1": 517, "symmetry": "A″", "kinetic_energy_and_motion": "O 91%; stretches V–O"}, {"frequency_cm-1": 519, "symmetry": "A′", "kinetic_energy_and_motion": "O 85%, V 15%; stretches V–O"}, {"frequency_cm-1": 524, "symmetry": "A′", "kinetic_energy_and_motion": "O 81%, V 19%; stretches V–O"}, {"frequency_cm-1": 527, "symmetry": "A″", "kinetic_energy_and_motion": "O 87%; stretches V–O"}, {"frequency_cm-1": 531, "symmetry": "A′", "kinetic_energy_and_motion": "O 83%, V 16%; stretches V–O"}, {"frequency_cm-1": 537, "symmetry": "A″", "kinetic_energy_and_motion": "O 86%; stretches V–O"}, {"frequency_cm-1": 563, "symmetry": "A′", "kinetic_energy_and_motion": "O 85%; stretches V–O"}, {"frequency_cm-1": 573, "symmetry": "A″", "kinetic_energy_and_motion": "O 84%, V 16%; stretches V–O"}, {"frequency_cm-1": 575, "symmetry": "A′", "kinetic_energy_and_motion": "O 89%; stretches V–O"}, {"frequency_cm-1": 577, "symmetry": "A″", "kinetic_energy_and_motion": "O 86%; stretches V–O"}, {"frequency_cm-1": 588, "symmetry": "A″", "kinetic_energy_and_motion": "O 86%; stretches V–O"}, {"frequency_cm-1": 591, "symmetry": "A′", "kinetic_energy_and_motion": "O 82%, V 18%; stretches V–O"}, {"frequency_cm-1": 615, "symmetry": "A′", "kinetic_energy_and_motion": "O 98%; stretches V–O"}, {"frequency_cm-1": 615, "symmetry": "A″", "kinetic_energy_and_motion": "O 98%; stretches V–O"}, {"frequency_cm-1": 634, "symmetry": "A′", "kinetic_energy_and_motion": "O 84%, V 16%; stretches V–O"}, {"frequency_cm-1": 659, "symmetry": "A′", "kinetic_energy_and_motion": "O 80%, V 20%; stretches V–O"}, {"frequency_cm-1": 660, "symmetry": "A″", "kinetic_energy_and_motion": "O 76%, V 24%; stretches V–O"}, {"frequency_cm-1": 670, "symmetry": "A″", "kinetic_energy_and_motion": "O 79%, V 21%; stretches V–O"}, {"frequency_cm-1": 677, "symmetry": "A′", "kinetic_energy_and_motion": "O 92%; stretches V–O"}, {"frequency_cm-1": 678, "symmetry": "A″", "kinetic_energy_and_motion": "O 95%; stretches V–O"}, {"frequency_cm-1": 734, "symmetry": "A′", "kinetic_energy_and_motion": "O 94%; stretches V–O"}, {"frequency_cm-1": 738, "symmetry": "A″", "kinetic_energy_and_motion": "O 93%; stretches V–O"}], "optical_modes_by_where_symmetry_allows_them": {"Raman and infrared": "52A′ + 53A″"}}, "ground_state": {"method": "r²SCAN+U", "program": "dft", "energy_above_hull_meV_per_atom": 6, "magnetic_order": "ferrimagnetic"}, "notes_on_the_results": {"notes": ["The lines' areas aren't calculated. The DFT code gives a magnet's only in a GGA, and in PBEsol without a U this one has no gap, or almost none.", "A separate calculation of its harmonic spectrum, by frozen waves, found no imaginary mode at its own wavevectors.", "The remaining notes are on the crystal's structure and ground state.", "The crystal's structure is within 0.1 Å of space group Ama2.", "The crystal's relaxation began in space group P6_3mc with 36 atoms in the primitive cell, and didn't keep that symmetry."]}, "run_times": {"this_property": ["r²SCAN+U finite-difference Γ-point phonons with their ground state (36 atoms, 120 k-points, spin-polarised): 5.6 h on 16 vCPUs (Intel Xeon).", "PBEsol single point (36 atoms, 32 k-points, spin-polarised): 17 s on 16 vCPUs (Intel Xeon).", "Together these used 90 vCPU-hours."]}}